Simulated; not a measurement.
{"reaction": "HfCl3(OiPr) → HfHCl3 + Me2CO", "what": "β-Hydride elimination from OiPr in trichloro(isopropoxo)hafnium, in the gas", "ligands": {"OiPr": "isopropoxo"}, "about": "Each species is calculated as one uncharged molecule in vacuum, in its lowest form found, whatever its form in a real solid, liquid or vapour. Molecules are chosen to fill series, and some have never been made.", "series": ["β-Hydride elimination from OiPr in MCl3(OiPr), in the gas", "β-Hydride elimination from X in HfCl3X, in the gas", "β-Hydride elimination from OiPr in Hf(OiPr)Z3, in the gas"], "method": {"program": "The DFT code, in Gaussian basis sets, with all electrons and scalar relativity (X2C).", "structures": "Shapes, conformers and spins were searched with the learned potential OrbMol-v2. The lowest few of each spin were then relaxed in PBE0-D3(BJ), which also gave the harmonic vibrations. That used x2c-TZVPPall on C and H, and the energies' basis on other atoms.", "energies": "Single points on those structures, each with a search for lower electronic states, in x2c-TZVPPall (quadruple zeta from K on) with added diffuse functions, and with no counterpoise correction. Open shells are unrestricted, and so is a singlet where that lowers it. Each species has the spin that is lowest in ωB97M-V, which is the main method. ωB97M(2) is a double hybrid.", "CCSD(T)": "On restricted Hartree–Fock orbitals, in x2c-TZVPPall, plus MP2's change on going to x2c-QZVPPall with added diffuse functions. Hf to Hg instead have cc-pwCVTZ-PP and cc-pwCVQZ-PP, with core potentials. The valence is correlated, with any shells just under it, and the rest is frozen. It isn't extrapolated to a complete basis.", "thermal_terms": "An ideal gas at 1 bar, of rigid rotors with PBE0-D3(BJ)'s unscaled harmonic vibrations. The entropy of modes under about 100 cm⁻¹ is damped by Grimme's formula. Only one conformer counts, so entropies and free energies of floppy molecules are rough. All the methods share these terms, and the spin–orbit shift.", "charges_and_bond_orders": "Intrinsic charges and spin populations come from the DFT code's own form of intrinsic atomic orbitals, and bond orders are Wiberg–Mayer indices in similar orbitals.", "spin_orbit_coupling": "Its shift is that of self-consistent two-component PBE0, in a triple-zeta basis with spin–orbit core potentials on heavy atoms. A light degenerate radical has its first-order lowering instead, and a free F, Cl or Br atom has its hydride's shift plus that lowering (an atom's from the DFT code's built-in PBE atom)."}, "check_against_measurements": "This kind of step is unchecked, as the check had no such case. On 16 measured enthalpies of reductive elimination (of H2, CH4, SiH4 or a halogen, mostly from groups 13 and 14), ωB97M-V is off by a mean of 11 kJ/mol (3.7%), and passes the marks that were set beforehand.", "check_of_the_search": "Of 139 random reactions that were searched again, with 2.5 times the effort and other random starts, 0 of 263 species and 2 of 32 saddles came out over 4 kJ/mol lower. The largest fall in a barrier was 41 kJ/mol (13%). The reaction enthalpies moved by a mean of 0.1 kJ/mol (0.04%). That leaves out 1 whose repeat hadn't ended.", "products_less_reactants": {"enthalpy_at_298_K_kJ_per_mol": {"ωB97M-V": 251.2, "PBE0-D3(BJ)": 257.1, "r²SCAN-D4": 257.5, "ωB97M(2)": 260.5, "CCSD(T)": 268.7}, "agreement": "The 5 values agree on its sign. They span 17 kJ/mol, or 7% of ωB97M-V's.", "its_parts_kJ_per_mol": {"ωB97M-V electronic energy": 272.2, "spin–orbit shift": -0.3, "PBE0-D3(BJ) zero-point energy": -21.7, "heating to 298 K": 1.2}, "PBE0-D3(BJ)_entropy_at_298_K_J_per_mol_K": 168, "ωB97M-V_Gibbs_energy_at_1_bar_kJ_per_mol": {"298 K": 201, "500 K": 166, "700 K": 130}, "D3(BJ)_dispersion's_part_of_PBE0's_value_kJ_per_mol": 11.5}, "barrier": {"path": "One step, in the reactant's spin, in which a hydrogen moves from the ligand's β carbon to the centre, through a four-membered ring. No other mechanism was searched, and one may be faster.", "search": "It's the lowest found in 16 tries with the learned potential OrbMol-v2, refined in ωB97M-V. Only the potential's own saddle, which lies close by, was followed downhill to both sides.", "check_against_measurements": "This reaction counts as unchecked, as the check had too few cases like it. A check on 9 measured activation energies (of β-hydride elimination from alkyls of B, Al and Ga, and of the decay of SiH4, Si2H6 and GeH4) missed its marks, as only 5 gave a saddle in PBE0. With ωB97M-V added for such saddles, 9 of the same cases give one, and ωB97M-V is off by a mean of 10 kJ/mol (6.3%), and most on Si2H6, whose saddle lies under its products. Its changes between like molecules are 83% off, and too few are clear for a verdict.", "notes": ["PBE0-D3(BJ) gave no saddle here that could be followed down to both sides, so for this barrier the structures and vibrations of the saddle and the reactants are ωB97M-V's.", "In enthalpy the saddle lies below the separate products, so parting those takes more than this barrier."], "from_the_separate_reactants_to_the_saddle_without_tunnelling": {"enthalpy_at_298_K_kJ_per_mol": {"ωB97M-V": 183.9, "PBE0-D3(BJ)": 188.7, "r²SCAN-D4": 183.8, "ωB97M(2)": 191.4, "CCSD(T)": 201.5}, "agreement": "The 5 values agree on its sign. They span 18 kJ/mol, or 10% of ωB97M-V's.", "its_parts_kJ_per_mol": {"ωB97M-V electronic energy": 200.5, "spin–orbit shift": 0.0, "ωB97M-V zero-point energy": -15.9, "heating to 298 K": -0.8}, "ωB97M-V_entropy_at_298_K_J_per_mol_K": -13, "ωB97M-V_Gibbs_energy_at_1_bar_kJ_per_mol": {"298 K": 188, "500 K": 189, "700 K": 191}, "D3(BJ)_dispersion's_part_of_PBE0's_value_kJ_per_mol": -3.4}, "saddle_in_ωB97M-V_with_PBE0's_charges_and_orders": {"imaginary_wavenumber_cm⁻¹": 109, "breaking": [{"bond": "C–H", "length_Å": 2.117, "order": 0.12}, {"bond": "Hf–O", "length_Å": 2.17, "order": 0.44}], "forming": [{"bond": "Hf–H", "length_Å": 1.861, "order": 0.68}], "moving_hydrogen's_intrinsic_charge_e": -0.3, "centre's_intrinsic_charge_e": 1.22, "atoms_Å": "Hf 0.000 0.000 0.000; Cl 1.807 0.970 1.124; Cl 0.942 -0.308 -2.124; Cl -1.647 1.626 0.374; C -0.734 -3.623 -0.072; C -1.482 -2.387 0.303; C -2.361 -2.419 1.509; O -1.554 -1.430 -0.500; H -0.020 -3.415 -0.863; H -0.241 -4.057 0.794; H -1.469 -4.345 -0.438; H 0.147 -1.395 1.223; H -1.845 -2.867 2.354; H -3.219 -3.052 1.265; H -2.715 -1.422 1.753"}}, "rates": {"method": "Transition-state theory for this one path, with no tunnelling or recrossing. It's capped where the step or its reverse would outrun the collisions of hard spheres 5 Å across. It's the forward rate alone, in the high-pressure limit, so a small molecule at a reactor's pressure can be far slower, and a surface far faster. The rates aren't checked against measurements, and an error of 10 kJ/mol changes one 8-fold at 300 °C. The methods share their entropies, whose error can be tenfold too, and isn't in the spread.", "200 °C": {"log10_of_the_rate_per_s": {"ωB97M-V": -9.1, "PBE0-D3(BJ)": -9.7, "r²SCAN-D4": -9.8, "ωB97M(2)": -10.1, "CCSD(T)": -11.0}, "spread_across_methods_in_powers_of_ten": 1.9, "in_ωB97M-V": {"set_by": "the products' parting", "ΔH_kJ_per_mol": 250, "log10_of_the_prefactor_of_exp(−ΔH/RT)_per_s": 18.6}}, "300 °C": {"log10_of_the_rate_per_s": {"ωB97M-V": -4.2, "PBE0-D3(BJ)": -4.7, "r²SCAN-D4": -4.8, "ωB97M(2)": -5.1, "CCSD(T)": -5.8}, "spread_across_methods_in_powers_of_ten": 1.6, "in_ωB97M-V": {"set_by": "the saddle", "ΔH_kJ_per_mol": 184, "log10_of_the_prefactor_of_exp(−ΔH/RT)_per_s": 12.5}}, "400 °C": {"log10_of_the_rate_per_s": {"ωB97M-V": -1.7, "PBE0-D3(BJ)": -2.0, "r²SCAN-D4": -1.6, "ωB97M(2)": -2.2, "CCSD(T)": -3.0}, "spread_across_methods_in_powers_of_ten": 1.4, "in_ωB97M-V": {"set_by": "the saddle", "ΔH_kJ_per_mol": 184, "log10_of_the_prefactor_of_exp(−ΔH/RT)_per_s": 12.6}}}, "species": [{"species": "HfCl3(OiPr)", "name": "trichloro(isopropoxo)hafnium", "formula": "C3H7Cl3HfO", "spin": "singlet", "starts_relaxed": {"by the learned potential": 24, "by DFT, until clearly higher": 2}, "in_PBE0-D3(BJ)": {"bonds_to_the_centre": [{"ligand": "Cl", "count": 3, "distances_Å": {"Hf–Cl": 2.328}, "bond_order": 1.0, "relaxed_force_constant_N_per_m": 242, "ligand's_intrinsic_charge_e": -0.36}, {"ligand": "OiPr", "count": 1, "distances_Å": {"Hf–O": 1.857}, "bond_order": 1.18, "relaxed_force_constant_N_per_m": 502, "ligand's_intrinsic_charge_e": -0.23}], "angles_degrees": {"Cl–Hf–Cl": [110, 111], "Cl–Hf–O": [108]}, "centre's_charge_e": {"intrinsic": 1.32, "Bader": 2.49}, "dipole_moment_D": 3.66, "highest_filled_level_eV": -8.93, "orbital_gap_eV": 7.72, "zero_point_energy_kJ_per_mol": 266.9, "entropy_at_298_K_J_per_mol_K": 478, "strongest_harmonic_infrared_bands_[cm⁻¹,km/mol]": [[382, 166], [1066, 121], [1182, 220], [1200, 290], [3137, 37]], "atoms_Å": "Hf 0.000 0.000 0.000; Cl 2.082 0.750 0.723; Cl 0.030 -0.438 -2.285; Cl -1.659 1.554 0.503; C -0.427 -3.943 0.556; C -0.773 -2.804 1.489; C -2.245 -2.752 1.837; O -0.396 -1.582 0.888; H 0.637 -3.940 0.318; H -0.673 -4.899 1.020; H -0.991 -3.855 -0.375; H -0.184 -2.894 2.409; H -2.542 -3.664 2.357; H -2.846 -2.661 0.930; H -2.460 -1.900 2.483"}}, {"species": "HfHCl3", "name": "trichlorohydridohafnium", "formula": "HCl3Hf", "spin": "singlet", "starts_relaxed": {"by the learned potential": 16, "by DFT, until clearly higher": 3}, "in_PBE0-D3(BJ)": {"bonds_to_the_centre": [{"ligand": "H", "count": 1, "distances_Å": {"Hf–H": 1.811}, "bond_order": 0.86, "relaxed_force_constant_N_per_m": 187, "ligand's_intrinsic_charge_e": -0.29}, {"ligand": "Cl", "count": 3, "distances_Å": {"Hf–Cl": 2.302}, "bond_order": 1.09, "relaxed_force_constant_N_per_m": 259, "ligand's_intrinsic_charge_e": -0.31}], "angles_degrees": {"Cl–Hf–Cl": [113], "Cl–Hf–H": [105]}, "centre's_charge_e": {"intrinsic": 1.22, "Bader": 2.36}, "dipole_moment_D": 0.23, "highest_filled_level_eV": -9.23, "orbital_gap_eV": 7.09, "zero_point_energy_kJ_per_mol": 25.6, "entropy_at_298_K_J_per_mol_K": 350, "strongest_harmonic_infrared_bands_[cm⁻¹,km/mol]": [[384, 103], [529, 183], [1800, 208]], "atoms_Å": "Hf 0.000 0.000 0.000; H 1.319 -0.988 -0.750; Cl 0.841 2.140 0.123; Cl -0.373 -0.956 2.061; Cl -1.790 -0.197 -1.434"}}, {"species": "Me2CO", "name": "acetone", "formula": "C3H6O", "smiles": "CC(C)=O", "spin": "singlet"}], "run_times": ["search over shapes, conformers and spins, with the learned potential OrbMol-v2, 3 runs (5 to 15 atoms): 17 to 41 s each on 4 vCPUs (AMD EPYC, Intel Xeon).", "PBE0-D3(BJ) relaxations and vibrations, in the DFT code (15 atoms): 429 s on 8 vCPUs (AMD EPYC).", "single points in four functionals, with PBE0's charges and bond orders, in the DFT code, 3 runs (15 atoms): 144 to 178 s each on 8 vCPUs (AMD EPYC).", "PBE0-D3(BJ) relaxations and vibrations, in the DFT code, 2 runs (5 to 10 atoms): 15 to 387 s each on 4 vCPUs (AMD EPYC).", "single points in four functionals, with PBE0's charges and bond orders, in the DFT code, 2 runs (5 to 10 atoms): 29 to 98 s each on 4 vCPUs (AMD EPYC).", "PBE0 single points without and with spin–orbit coupling, in the DFT code, 3 runs (15 atoms): 15 to 24 s each on 8 vCPUs (AMD EPYC).", "CCSD(T) in a triple-zeta basis, and MP2 in a quadruple-zeta one, in the DFT code, 3 runs (15 atoms): 264 to 363 s each on 32 vCPUs (AMD EPYC, Intel Xeon).", "PBE0 single points without and with spin–orbit coupling, in the DFT code, 2 runs (5 to 10 atoms): 5 to 10 s each on 4 vCPUs (AMD EPYC).", "CCSD(T) in a triple-zeta basis, and MP2 in a quadruple-zeta one, in the DFT code (5 atoms): 28 s on 16 vCPUs (AMD EPYC).", "CCSD(T) in a triple-zeta basis, and MP2 in a quadruple-zeta one, in the DFT code (10 atoms): 11 s on 8 vCPUs (AMD EPYC).", "search for the saddle point, with the learned potential OrbMol-v2 (15 atoms): 192 s on 4 vCPUs (AMD EPYC).", "PBE0-D3(BJ) saddle search and vibrations, in the DFT code (15 atoms): 607 s on 8 vCPUs (AMD EPYC).", "ωB97M-V saddle search, relaxations and vibrations, in the DFT code (15 atoms): 466 s on 16 vCPUs (AMD EPYC)."]}